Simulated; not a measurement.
{"formula": "Mg6RhGa12", "space_group": "R-3", "property": "orbital make-up of the electronic states", "method": {"name": "r²SCAN, with Löwdin's projections of the states", "program": "our DFT code", "known_error": "In our tests on 61 crystals, our DFT code and VASP agreed within 0.05 eV on a centre and 1 point on a share nine times in ten, but another choice of orbitals often changes a share by 10 to 60% of itself, and typically moves a centre by 0.1 eV, or by 0.3 for an early metal's d and 0.7 for a metal's p."}, "notes": ["Our DFT code projects the states on free atoms' orbitals, made orthogonal by Löwdin's method, and our own script averages over energy, so counts and shares are approximate.", "A shell's centre is the mean energy of the middle 80% of its filled states, over all its element's atoms, and its marks are the means around their 10% and 90% points. Its count includes its share of the bonds, so a formally empty shell has one too.", "Energies are from the Fermi level, and states are counted down to −12 eV, or −17 for Ga 4s and Ga 4p. A shell may have gaps between its marks, so its centre is a mean and needn't be a level. Weight in a distant band can pull a mark far out, and the centre too.", "Densities of states are of both spins, and are converged to about 5%, except beside narrow peaks and in dips. Those at the Fermi level are averaged over about 0.1 eV, so beside a steep edge they take in its tail.", "The rest of the states lies in shells that aren't named, such as most elements' outer s, or in no orbital, as between the atoms. Most metals' empty p shells aren't projected on, so their neighbours' counts and shares take in part of that weight."], "values": {"filled_shells": {"Rh 4d": {"electrons_per_atom": 8.5, "centre_eV": -3.2, "lower_mark_eV": -4.9, "upper_mark_eV": -1.6}, "Ga 4s": {"electrons_per_atom": 1.3, "centre_eV": -6.3, "lower_mark_eV": -9.9, "upper_mark_eV": -1.5}, "Ga 4p": {"electrons_per_atom": 2.4, "centre_eV": -3.75, "lower_mark_eV": -8.3, "upper_mark_eV": -0.8}}, "states_at_the_fermi_level_per_eV_per_atom": 0.31, "mean_states_per_eV_per_atom_in_ranges_from_the_fermi_level": {"−1.5 to 0 eV": 0.3, "−0.3 to 0 eV": 0.34, "0 to 0.3 eV": 0.33, "0 to 1.5 eV": 0.38}, "shares_at_the_fermi_level_percent": {"Ga 4p": 61, "Ga 4s": 20, "Rh 4d": 7, "the rest": 12}, "states_at_the_fermi_level_per_eV_per_atom_of_its_element": {"Rh 4d": 0.43, "Ga 4s": 0.098, "Ga 4p": 0.3}}, "structure": {"cell": {"a": 10.593, "c": 10.539}, "sites": [["Mg", "18f", 0.022, 0.4247, 0.7182], ["Rh", "3a", 0, 0, 0], ["Ga", "18f", 0.0587, 0.1854, 0.8161], ["Ga", "18f", 0.0551, 0.8646, 0.4007]], "relaxed_in": "r²SCAN", "starting_structure": "a calculated one from the Alexandria database"}, "ground_state": {"method": "r²SCAN", "program": "our DFT code", "energy_above_hull_meV_per_atom": 113, "magnetic_order": "none"}, "notes_on_the_results": {"notes": ["Within 1.5 eV of the Fermi level the density of states, per eV and atom and averaged over about 0.1 eV, is highest (0.43) at the upper end of that range. Within 1.5 eV of the Fermi level it is lowest (0.23) at −0.80 eV."]}, "run_times": {"this_property": ["Our DFT code, r²SCAN single point with density of states (19 atoms, 5×5×5 k-mesh, 10×10×10 k-mesh for the density of states): 1.7 min on 16 vCPUs (Intel Xeon)."]}}